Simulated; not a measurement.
{"formula": "LiOsO3", "space_group": "R-3c", "property": "surface energy and band edges", "of": {"face": "(0 1 -1 2)", "termination": "half a plane of LiO, with O at 1.37 Å beneath it as cut"}, "method": {"name": "r²SCAN on a slab", "program": "dft"}, "notes": ["The cut leaves half of one plane on each side, and a face that ends in a whole plane can have very different values.", "The slab is bare and stoichiometric. A learned potential (PET-OMat) chose its cut and starting positions, from which r²SCAN relaxed it, with its middle held.", "The values leave out spin–orbit coupling.", "The remaining notes are on the crystal's structure and ground state.", "A real form can lie above another if it is made at high pressure or temperature. DFT can also misrank two forms, as r²SCAN puts rutile above anatase, and hcp Co above bcc.", "With spin–orbit coupling a gap in r²SCAN is usually too narrow, so it needn't be nearer the real one than the gap without.", "The magnetic orders were compared without spin–orbit coupling, which is strong on Os, and can change which is lowest.", "r²SCAN can choose the wrong magnetic order, or give one to a crystal that really has none."], "caution": "Some of these results are doubtful; see the notes after them.", "values": {"surface_energy_J_per_m2": null, "ionisation_energy_eV": null, "electron_affinity_eV": null}, "structure": {"cell": {"a": 5.1, "c": 13.145}, "sites": [["Li", "6a", 0, 0, 0.25], ["Os", "6b", 0, 0, 0], ["O", "18e", 0.3744, 0, 0.25]], "relaxed_in": "r²SCAN", "starting_structure": "a calculated one from the Materials Project", "slab": {"atoms": 50, "thickness_A": 18.3, "surface_cell": {"a": 5.1, "b": 5.28, "gamma": 90.0}}}, "ground_state": {"method": "r²SCAN", "program": "dft", "energy_above_hull_meV_per_atom": 7, "magnetic_order": "antiferromagnetic"}, "notes_on_the_results": {"notes": ["More than 3.5 Å below the face, neighbouring atoms move 0.5 Å against each other as the slab relaxes, so it may no longer be a piece of this crystal. So its figures are unreliable, and none is given as a value.", "The cut breaks 7.4 Li–O (1.91 Å) and 7.4 Os–O (1.94 Å) bonds per nm², besides 29.7 Li–O (2.72 Å) contacts, for the two new faces together.", "The remaining notes are on the crystal's structure and ground state.", "The crystal lies 7 meV per atom above another structure of this formula, one from the Materials Project in space group R3c.", "Without a U, the gap in r²SCAN of a compound with moments on an open d shell can be several times too narrow."], "on_the_method": {"known_error": "None applies, since it gives no value."}}, "run_times": {"this_property": ["The learned potential PET-OMat, first guess at the structure, which DFT may not use (10 atoms): 7 s on 4 vCPUs (Intel Xeon).", "The learned potential PET-OMat, screening and relaxations of candidate slabs, 3 runs (at most 96 atoms): from 2.2 min (1 face) to 7.7 min (14 faces) on 16 vCPUs, summing to 12 min.", "r²SCAN single point, 27 runs (spin-polarised): from 13 s (20 atoms, 216 k-points) to 10 min (100 atoms, 77 k-points, cell with vacuum) on 16 vCPUs, summing to 72 min.", "r²SCAN single point, 3 runs (10 atoms, spin-polarised): from 22 s (360 k-points) to 23 s (324 k-points) on 4 vCPUs (AMD EPYC), summing to 68 s.", "r²SCAN relaxation in a fixed cell, 17 runs (spin-polarised, cell with vacuum): from 26 s (30 atoms, 25 k-points, 6 steps) to 14 min (100 atoms, 35 k-points, 11 steps) on 16 vCPUs, summing to 47 min.", "r²SCAN single point with band energies, 3 runs (spin-polarised, cell with vacuum): from 3.7 min (50 atoms, 121 k-points, bands at 38 k-points) to 7.0 min (100 atoms, 24 k-points, bands at 29 k-points) on 16 vCPUs, summing to 16 min.", "r²SCAN single point with band energies, 2 runs (10 atoms, bands at 1 k-point, spin-polarised): 5 s (4×4×4 k-mesh) and 8 s (6×6×6 k-mesh) on 4 vCPUs (AMD EPYC).", "HSE06 single point with band energies (10 atoms, 4×4×4 k-mesh, bands at 7 k-points, spin-polarised): 21 s on 16 vCPUs (AMD EPYC).", "Together these used 39 vCPU-hours.", "These runs were for 7 cuts of its faces together."]}}